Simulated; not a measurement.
{"formula": "Sc2InAl5", "space_group": "Amm2", "property": "Bader charges", "method": {"name": "r²SCAN, with Bader's analysis of the density", "program": "our DFT code", "known_error": "In our tests on over 100 crystals, our DFT code's and VASP's mean charges of an element differed by 0.01 e in the median, and by about 0.3 e at most, in perchlorates, where our DFT code's match a calculation with all the electrons."}, "notes": ["Sites are numbered by element in the order of the structure's list, and are given only where an element's atoms differ by 0.05 e or more.", "A Bader charge is not an oxidation state: in a salt it's usually smaller, and in an alloy it also counts how the atoms share the space.", "Our own script averages the atoms' charges, and gives any maximum of the density on a bond between two like atoms of a non-metal or metalloid to those atoms.", "Electrons between the atoms, as in an electride, count as an atom's unless the density has a maximum there."], "structure": {"cell": {"a": 4.728, "b": 5.986, "c": 10.253}, "sites": [["Sc", "2a", 0, 0, 0], ["Sc", "2b", 0.5, 0, 0.3265], ["In", "2a", 0, 0, 0.5014], ["Al", "2b", 0.5, 0, 0.8222], ["Al", "4d", 0, 0.2346, 0.7449], ["Al", "4e", 0.5, 0.2394, 0.5892]], "relaxed_in": "r²SCAN", "starting_structure": "a calculated one from the Open Quantum Materials Database"}, "values": {"mean_charges_e": {"Sc": 1.33, "In": -1.01, "Al": -0.33}, "charges_of_unlike_sites_e": {"Al1": -0.37, "Al2": -0.32, "Al3": -0.32}, "mean_basin_volumes_Å3": {"Sc": 12.0, "In": 25.0, "Al": 19.2}}, "ground_state": {"method": "r²SCAN", "program": "our DFT code", "energy_above_hull_meV_per_atom": 97, "magnetic_order": "none"}, "run_times": {"this_property": ["Our DFT code, r²SCAN single point with Bader charges (8 atoms, 576 k-points): 24 s on 4 vCPUs (AMD EPYC)."]}}